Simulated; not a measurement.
{"formula": "Ca2Pt6GeAs", "space_group": "Pmmn", "property": "orbital make-up of the electronic states", "method": {"name": "r²SCAN, with Löwdin's projections of the states", "program": "our DFT code", "known_error": "In our tests on 61 crystals, our DFT code and VASP agreed within 0.05 eV on a centre and 1 point on a share nine times in ten, but another choice of orbitals often changes a share by 10 to 60% of itself, and typically moves a centre by 0.1 eV, or by 0.3 for an early metal's d and 0.7 for a metal's p."}, "notes": ["Our DFT code projects the states on free atoms' orbitals, made orthogonal by Löwdin's method, and our own script averages over energy, so counts and shares are approximate.", "A shell's centre is the mean energy of the middle 80% of its filled states, over all its element's atoms, and its marks are the means around their 10% and 90% points. Its count includes its share of the bonds, so a formally empty shell has one too.", "Energies are from the Fermi level, and states are counted down to −12 eV, or −17 for Ge 4s, Ge 4p, As 4s and As 4p. A shell may have gaps between its marks, so its centre is a mean and needn't be a level. Weight in a distant band can pull a mark far out, and the centre too.", "Densities of states are of both spins, and are converged to about 5%, except beside narrow peaks and in dips. Those at the Fermi level are averaged over about 0.1 eV, so beside a steep edge they take in its tail.", "The rest of the states lies in shells that aren't named, such as most elements' outer s, or in no orbital, as between the atoms. Most metals' empty p shells aren't projected on, so their neighbours' counts and shares take in part of that weight.", "The empty d shell of Ca is projected on for the shares, and not for the counts.", "The d shell of Ca is wide enough to take in part of the neighbours' states, so its weight at the Fermi level can be too high.", "These states are calculated without spin–orbit coupling, which would split Pt 5d."], "values": {"filled_shells": {"Pt 5d": {"electrons_per_atom": 9.1, "centre_eV": -3.28, "lower_mark_eV": -5.6, "upper_mark_eV": -1.5}, "Ge 4s": {"electrons_per_atom": 1.4, "centre_eV": -9.72, "lower_mark_eV": -10.8, "upper_mark_eV": -3.7}, "Ge 4p": {"electrons_per_atom": 3.0, "centre_eV": -4.19, "lower_mark_eV": -6.9, "upper_mark_eV": -0.8}, "As 4s": {"electrons_per_atom": 1.6, "centre_eV": -12.42, "lower_mark_eV": -13.1, "upper_mark_eV": -5.2}, "As 4p": {"electrons_per_atom": 3.6, "centre_eV": -4.91, "lower_mark_eV": -7.5, "upper_mark_eV": -1.0}}, "states_at_the_fermi_level_per_eV_per_atom": 0.46, "mean_states_per_eV_per_atom_in_ranges_from_the_fermi_level": {"−1.5 to 0 eV": 0.47, "−0.3 to 0 eV": 0.42, "0 to 0.3 eV": 0.39, "0 to 1.5 eV": 0.34}, "shares_at_the_fermi_level_percent": {"Pt 5d": 50, "As 4p": 11, "Ge 4p": 10, "Ca 3d": 7, "As 4s": 1, "Ge 4s": 1, "the rest": 20}, "states_at_the_fermi_level_per_eV_per_atom_of_its_element": {"Ca 3d": 0.17, "Pt 5d": 0.38, "Ge 4s": 0.028, "Ge 4p": 0.45, "As 4s": 0.054, "As 4p": 0.49}}, "structure": {"origin_choice": 2, "cell": {"a": 5.537, "b": 8.514, "c": 8.332}, "sites": [["Ca", "4e", 0.25, 0.5061, 0.2234], ["Pt", "4e", 0.25, 0.5024, 0.61], ["Pt", "4f", 0.0061, 0.25, 0.007], ["Pt", "4f", 0.4999, 0.25, 0.5083], ["Ge", "2a", 0.25, 0.25, 0.7631], ["As", "2b", 0.25, 0.75, 0.7603]], "relaxed_in": "r²SCAN", "starting_structure": "a calculated one from the Alexandria database"}, "ground_state": {"method": "r²SCAN", "program": "our DFT code", "energy_above_hull_meV_per_atom": 60, "magnetic_order": "none"}, "notes_on_the_results": {"notes": ["Within 1.5 eV of the Fermi level the density of states, per eV and atom and averaged over about 0.1 eV, is highest (0.91) at the lower end of that range. Within 1.5 eV of the Fermi level it is lowest (0.29) at +1.35 eV."]}, "run_times": {"this_property": ["Our DFT code, r²SCAN single point with density of states, 2 runs (20 atoms, 140 k-points, 768-point k-mesh for the density of states): 2.1 min each on 16 vCPUs (Intel Xeon).", "Of these, the runs added for the analysis of the shells (methods run: r²SCAN) used 33 vCPU-minutes.", "Of these, the runs added for the analysis of the Fermi level (methods run: r²SCAN) used 33 vCPU-minutes.", "A calculation may also rest on runs that weren't added for it."]}}